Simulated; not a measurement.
{"formula": "Cd2OBrF", "space_group": "C2/m", "property": "relaxed structure and formation energy", "method": {"name": "r²SCAN", "program": "dft", "known_error": "On oxides and halides in our tests, it missed measured formation enthalpies by 0.07 eV per atom and volumes by 1% on average. Its competing phases and elements may have used any of our builds. Put on one zero, their energies agreed within 0.13 meV per atom in nine of ten, but about one magnetic run in fifty ended in another state."}, "notes": ["A learned potential took the relaxation's first steps, and DFT finished it. No distortion of lower symmetry was looked for, except any that an order of spins or orbitals brings, so the crystal may be unstable against one.", "The hull is built from a list of measured and predicted phases of these elements, in the same method. Most of those were relaxed by a learned potential and then loosely by DFT, which in a few left the potential's cell as it was.", "A label such as Cd1 counts that element's sites, in the structure's order.", "Our list of phases has no other structure of this formula, so none was compared.", "The gap of an oxide of Zn, Cd, In or tetravalent Sn in r²SCAN is often half the real one."], "structure": {"cell": {"a": 12.75, "b": 3.9, "c": 9.371, "beta": 127.82}, "sites": [["Cd", "4i", 0.0745, 0, 0.3177], ["Cd", "4i", 0.3292, 0, 0.9587], ["O", "4i", 0.1311, 0, 0.906], ["Br", "4i", 0.3319, 0, 0.4095], ["F", "4i", 0.4222, 0, 0.8169]], "relaxed_in": "r²SCAN", "before_relaxation": {"source": "a calculated one from the Alexandria database", "space_group": "C2/m", "cell": {"a": 12.95, "b": 3.97, "c": 9.898, "beta": 128.64}, "sites": [["Cd", "4i", 0.0788, 0, 0.3155], ["Cd", "4i", 0.3331, 0, 0.9667], ["O", "4i", 0.1302, 0, 0.9056], ["Br", "4i", 0.3395, 0, 0.4302], ["F", "4i", 0.4161, 0, 0.8201]]}}, "values": {"formation_energy_eV_per_atom": -1.507, "energy_above_hull_meV_per_atom": 66, "cohesive_energy_eV_per_atom": 2.95, "band_gap_eV": 1.72, "gap_is_direct": false, "least_direct_gap_eV": 1.77, "density_g_per_cm3": 6.13, "volume_Å3_per_atom": 18.41, "magnetic_order": "none", "dimensions_of_bonding": 3, "is_polar": false, "nearest_neighbours_Å": {"Cd–O": 2.13, "Cd–F": 2.26, "Cd–Br": 2.83}, "neighbours": {"Cd1": "1 O at 2.13 Å, 2 F at 2.34 Å and 3 Br (2 at 2.83 and 1 at 2.84 Å)", "Cd2": "3 O (2 at 2.21 and 1 at 2.26 Å), 2 F at 2.26 and 2.51 Å, 2 Cd at 3.23 Å and 2 Br at 3.35 Å", "O": "4 Cd (1 at 2.13, 2 at 2.21 and 1 at 2.26 Å)", "Br": "5 Cd (2 at 2.83, 1 at 2.84 and 2 at 3.35 Å)", "F": "4 Cd (1 at 2.26, 2 at 2.34 and 1 at 2.51 Å)"}, "lowest_mixture_of_other_formulas": [{"formula": "Cd4OF6", "space_group": "P4_2/nmc", "share_of_atoms": 0.367, "formation_energy_eV_per_atom": -2.274, "structure_is_from": "the Materials Project"}, {"formula": "CdO", "space_group": "Fm-3m", "share_of_atoms": 0.333, "formation_energy_eV_per_atom": -1.257, "structure_is_from": "the Materials Project"}, {"formula": "CdBr2", "space_group": "P6_3mc", "share_of_atoms": 0.3, "formation_energy_eV_per_atom": -1.066, "structure_is_from": "the Materials Project"}], "energy_above_that_mixture_meV_per_atom": 66}, "notes_on_the_results": {"notes": ["Through its 1 O, 3 Br and 2 F, Cd1 shares edges with 9 Cd, and corners with 3 Cd (Cd–O/Br–Cd 139 to 169°). Through its 3 O, 2 Br and 2 F, Cd2 shares edges with 10 Cd, and corners with 3 Cd.", "The formation energy is relative to hcp Cd, O₂ molecules, solid Br₂ and F₂ molecules.", "No moments survive from a start with parallel spins.", "The band gap is indirect, from a point near k = (0.85, 0.18, −0.37) to Γ. The least direct gap lies at Γ. Here k is in the reciprocal axes of the conventional cell."]}, "run_times": {"relaxation_and_ground_state": ["The learned potential PET-MAD, first guess at the structure, which DFT may not use (10 atoms): 10 s on 4 vCPUs (AMD EPYC).", "r²SCAN single point, 2 runs (10 atoms): 17 s (48 k-points, spin-polarised) and 25 s (225 k-points) on 4 vCPUs (Intel Xeon).", "r²SCAN relaxation (10 atoms, 48 k-points, 5 steps): 17 s on 4 vCPUs (Intel Xeon).", "r²SCAN single point with band energies (10 atoms, 48 k-points, bands at 115 k-points): 10 s on 16 vCPUs (Intel Xeon).", "r²SCAN single point with band energies, 2 runs (10 atoms, 48 k-points): 12 s (bands at 15 k-points) and 14 s (bands at 44 k-points) on 4 vCPUs (Intel Xeon).", "Together these used 9.0 vCPU-minutes."]}}